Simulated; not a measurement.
{"formula": "Cs2CrO4", "space_group": "Pnma", "property": "relaxed structure and ground state", "method": {"name": "PBEsol", "program": "dft", "in_general": "The crystal is relaxed with density functional theory in a plane-wave PAW code, using PBEsol, a GGA functional, with spin. DFT starts from a learned potential's guess (PET-MAD or PET-OMat) where that lies near the starting structure, and from the starting structure too where the guess goes far. A few collinear magnetic orders are tried wherever a moment survives, and the relaxation keeps the starting symmetry unless such an order lowers it. All this is at 0 K, for perfectly ordered crystals, without zero-point energy, spin–orbit coupling, a Hubbard U or long-range dispersion forces."}, "values": {"volume_Å3_per_atom": 20.71, "density_g_per_cm3": 4.37, "formation_energy_eV_per_atom": -2.083, "band_gap_eV": 3.16, "least_direct_gap_eV": 3.19, "magnetic_order": "none"}, "structure": {"cell": {"a": 8.379, "b": 6.216, "c": 11.132}, "sites": [["Cs", "4c", 0.0159, 0.25, 0.1946], ["Cs", "4c", 0.3317, 0.25, 0.9113], ["Cr", "4c", 0.2659, 0.25, 0.5788], ["O", "4c", 0.21, 0.25, 0.4366], ["O", "4c", 0.4615, 0.25, 0.5872], ["O", "8d", 0.1948, 0.0328, 0.6445]], "relaxed_in": "PBEsol", "starting_structure": "a measured one from the Crystallography Open Database", "before_relaxation": {"space_group": "Pnma", "cell": {"a": 8.363, "b": 6.226, "c": 11.135}, "sites": [["Cs", "4c", 0.019, 0.25, 0.2], ["Cs", "4c", 0.322, 0.25, 0.917], ["Cr", "4c", 0.242, 0.25, 0.583], ["O", "4c", 0.178, 0.25, 0.447], ["O", "4c", 0.433, 0.25, 0.583], ["O", "8d", 0.178, 0.039, 0.65]]}}, "measured": ["Measured at an unlisted temperature: a = 8.363 Å, b = 6.226 Å and c = 11.135 Å (Miller, Zeitschrift für Kristallographie, 1938; COD 1010443). Cells that old were often given in kX units, and so may be 0.2% too short. The relaxed volume is the same. In the measured cell, the relaxed fractional coordinates put every atom within 0.30 Å of its measured place."], "notes_on_the_results": {"notes": ["Relaxed Cs₂CrO₄: space group Pnma, 28 atoms in the primitive cell, 20.71 Å³ per atom, 4.37 g/cm³", "Neighbours: Cs1 has 9 O at 2.95 to 3.34 Å. Cs2 has 11 O at 3.10 to 3.77 Å and 4 Cr (1 at 3.64, 2 at 3.72 and 1 at 3.74 Å) [2 more O at 4.42 Å]. Cr has 4 O (1 at 1.64 and 3 at 1.65 Å) [CrO₄ tetrahedron]. O1 has 1 Cr at 1.65 Å and 5 Cs (4 at 2.95 to 3.15 and 1 at 3.59 Å). O2 has 1 Cr at 1.64 Å and 5 Cs (4 at 3.10 to 3.34 and 1 at 3.77 Å). O3 has 1 Cr at 1.65 Å and 5 Cs at 3.05 to 3.46 Å.", "DFT ends in this structure both from the starting structure and from a learned potential's guess.", "Formation energy: −2.083 eV per atom, from bcc Cs (space group Im-3m), bcc Cr (space group Im-3m) and O₂ molecules.", "Magnetism: no moments survive from a start with parallel spins.", "Band gap (PBEsol): 3.16 eV, indirect, from a point near k = (0, 0.29, 0) to Γ. At their nearest, the two edges' k-points lie 0.29 Å⁻¹ apart. The least direct gap is 3.19 eV, at Γ. Here k is in the reciprocal axes of the conventional cell."]}, "run_times": {"this_calculation": ["The learned potential PET-OMat, first guess at the structure, which DFT may not use (28 atoms): 9 s on 4 vCPUs (AMD EPYC).", "PBEsol single point, 3 runs (28 atoms): from 58 s (72 k-points) to 60 s (16 k-points, spin-polarised) on 4 vCPUs (AMD EPYC), summing to 3.0 min.", "PBEsol relaxation, 2 runs (28 atoms, 6 steps): 52 s (12 k-points) and 60 s (18 k-points) on 4 vCPUs (AMD EPYC).", "PBEsol single point with band energies (28 atoms, 16 k-points, bands at 43 k-points): 10 s on 16 vCPUs (AMD EPYC).", "PBEsol single point with band energies, 2 runs (28 atoms, 16 k-points): 20 s (bands at 15 k-points) and 21 s (bands at 7 k-points) on 4 vCPUs (AMD EPYC).", "Together these used 25 vCPU-minutes."]}}